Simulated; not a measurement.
{"formula": "NaI·H2O", "space_group": "Pmma", "property": "relaxed structure and formation energy", "method": {"name": "r²SCAN+rVV10", "program": "dft", "known_error": "On layered crystals in our tests, it missed measured formation enthalpies by 0.08 eV per atom and volumes by 1.9% on average. Its competing phases and elements may have used any of our builds. Put on one zero, their energies agreed within 0.13 meV per atom in nine of ten, but about one magnetic run in fifty ended in another state."}, "notes": ["A learned potential took the relaxation's first steps, and DFT finished it. No distortion of lower symmetry was looked for, except any that an order of spins or orbitals brings, so the crystal may be unstable against one.", "The values with spin–orbit coupling rest on a further run, with no atom moved. All the others leave it out.", "The hull is built from a list of measured and predicted phases of these elements, in the same method. Most of those were relaxed by a learned potential and then loosely by DFT, which in a few left the potential's cell as it was.", "The formation energy leaves out zero-point energy, which matters with so much hydrogen.", "The formation energy is relative to bcc Na, O₂ molecules, H₂ molecules and solid I₂.", "Our list of phases has no other structure of this formula, so none was compared.", "The gap in r²SCAN+rVV10 is typically 20 to 30% too narrow, by our tests.", "With spin–orbit coupling a gap in r²SCAN+rVV10 is usually too narrow, so it needn't be nearer the real one than the gap without."], "values": {"formation_energy_eV_per_atom": -1.232, "energy_above_hull_meV_per_atom": 2, "cohesive_energy_eV_per_atom": 3.25, "band_gap_eV": 4.23, "gap_is_direct": false, "least_direct_gap_eV": 4.33, "density_g_per_cm3": 3.05, "volume_Å3_per_atom": 18.31, "magnetic_order": "none", "formation_energy_with_spin_orbit_eV_per_atom": -1.226, "band_gap_with_spin_orbit_eV": 4.07, "least_direct_gap_with_spin_orbit_eV": 4.09, "dimensions_of_bonding": 2, "is_polar": false, "nearest_neighbours_Å": {"O–H": 0.98, "Na–O": 2.35, "H–I": 2.61}, "neighbours": {"Na": "2 O at 2.35 Å (180° apart) and 4 I at 3.21 Å [NaO₂I₄ octahedron, angles 84 to 96°]", "O": "2 H at 0.98 Å (103° apart) and 2 Na at 2.35 Å (Na–O–Na 97°)", "H": "1 O at 0.98 Å, facing 1 I at 2.61 Å (O–H···I 164°)", "I": "2 H at 2.61 Å (bonded to other atoms) and 4 Na at 3.21 Å"}, "shortest_distances_of_other_pairs_Å": {"Na–Na": 3.52}, "lowest_mixture_of_other_formulas": [{"formula": "NaI·2H2O", "space_group": "P-1", "share_of_atoms": 0.8, "formation_energy_eV_per_atom": -1.175, "structure_is_from": "the Materials Project"}, {"formula": "NaI", "space_group": "Fm-3m", "share_of_atoms": 0.2, "formation_energy_eV_per_atom": -1.472, "structure_is_from": "the Materials Project"}], "energy_above_that_mixture_meV_per_atom": 2}, "structure": {"cell": {"a": 7.04, "b": 4.524, "c": 5.749}, "sites": [["Na", "2a", 0, 0, 0], ["O", "2e", 0.25, 0, 0.2717], ["H", "4k", 0.25, 0.1684, 0.3776], ["I", "2f", 0.25, 0.5, 0.7484]], "relaxed_in": "r²SCAN+rVV10", "before_relaxation": {"source": "a calculated one, made by putting other elements into a structure from the Materials Project or the Crystallography Open Database and relaxing it with the learned potential PET-OMat", "space_group": "Pmma", "cell": {"a": 7.32, "b": 4.611, "c": 5.797}, "sites": [["Na", "2a", 0, 0, 0], ["O", "2e", 0.25, 0, 0.2699], ["H", "4k", 0.25, 0.1671, 0.3765], ["I", "2f", 0.25, 0.5, 0.742]]}}, "notes_on_the_results": {"notes": ["Through its 2 O and 4 I, Na shares faces with 2 Na, edges with 2 Na, and corners with 4 Na (Na–I–Na 126°).", "The strongest bonds, judged by their lengths, form layers, and the shortest contact between those is H–I at 2.61 Å. Between atoms other than H it is O–I at 3.55 Å.", "No moments survive from a start with parallel spins.", "The band gap is indirect, from the zone-boundary point k = (0, 0.5, 0) to Γ. The least direct gap lies at Γ. Here k is in the reciprocal axes of the conventional cell."]}, "run_times": {"relaxation_and_ground_state": ["r²SCAN+rVV10 single point, 2 runs (10 atoms): 5 s (36 k-points) and 9 s (48 k-points, spin-polarised) on 4 vCPUs.", "r²SCAN+rVV10 relaxation (10 atoms, 48 k-points, 7 steps): 25 s on 4 vCPUs (AMD EPYC).", "r²SCAN+rVV10 relaxation (10 atoms, 200 k-points, 2 steps): 3 s on 16 vCPUs (AMD EPYC).", "r²SCAN+rVV10 single point with band energies (10 atoms, 48 k-points, bands at 88 k-points): 5 s on 16 vCPUs (AMD EPYC).", "r²SCAN+rVV10 single point with band energies, 2 runs (10 atoms, 48 k-points): 11 s (bands at 15 k-points) and 12 s (bands at 29 k-points) on 4 vCPUs.", "r²SCAN+rVV10+SOC single point with band energies, 2 runs (10 atoms, 36 k-points): 6 s (bands at 13 k-points) and 10 s (with a search for the band edges over many further k-points) on 16 vCPUs (Intel Xeon).", "Together these used 11 vCPU-minutes."]}}